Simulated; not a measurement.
{"step": "RhH(CO)4* → Rh(CO)4* + H*", "covered_by": "H*, 10 in the cell, or 9.9 a nm²", "face": "Rh(111)", "about": "Part of a network of reactions for the thermal atomic layer deposition of Rh on itself. The slab was cut from the crystal at rev-vdW-DF2's lattice (a = 3.811 Å), and is 6.6 Å thick, with its lowest 50% of atoms held. In rev-vdW-DF2's tests of this slab with Cl, CO and an adatom, a finer k-mesh than the energies' moved an energy of adsorption by up to 0.01 eV (0.6%), a wider cell (where the site was the same) by 0.04 eV (2.1%), and more held layers by 0.06 eV (3.0%), where the percentages are of those energies' mean size. The clean slab has no moment in rev-vdW-DF2, but r²SCAN+rVV10 has a magnetic state that is 3 meV an atom lower, which isn't used.", "method": "Plane-wave PAW DFT in our DFT code. rev-vdW-DF2 made the structures and vibrations, from starts that learned potentials proposed, and r²SCAN+rVV10, optB88-vdW and RPBE are single points on those structures. optB88-vdW is close kin to rev-vdW-DF2, so their agreement shows little. RPBE has no dispersion, so it binds large fragments too weakly, to the slab and to each other. A star marks what is adsorbed. Energies are electronic, with no zero-point energy unless they say so. PET-MAD ran with D3 dispersion. The slab is Rh64, with its lowest 32 atoms held, in a cell of 1.01 nm² by 25 Å, with a dipole correction. Its k-mesh is 2×2 shifted for structures and 3×3 shifted for energies, which are extrapolated from a Gaussian smearing of 0.2 eV. Each energy had a search for lower electronic states. rev-vdW-DF2's also tested for a magnet, and the other methods have spin only where it found one. In a bond or a structure the slab's atoms are marked (s) and the layer's (l), and z is from the slab's highest atom under the layer alone. Atoms count as bonded within 1.22 times the sum of their covalent radii plus 0.1 Å, and hollows of different stacking aren't told apart. Wavenumbers are with the slab held still, so by the reduced mass the stretch of a bond to one of its atoms is too low, by up to about half where that atom is much the lighter. The layer is held still too, so the stretch of a heavy atom's bond to one of its light atoms can be several times too low. The layer's copies are spectators, and whatever the equation names is added to them. Every structure has that same count, which stay whole on the slab but are arranged anew, and its energy is taken against the layer alone, as its own search arranged it, which needn't be the lowest way. What is added can squeeze the spectators into the rest of a small cell, which can cost more than on a wide face at this coverage. Only a metal atom that is added, bare or in a complex, may bond to spectators, and not if one of its ligands is their like. Any other bond to one counts as another species, and so as another step. Whether such a layer would form, or last at a process's temperature, isn't tested here. Each reactant and product is at its lowest found, in a cell of its own with the whole layer. But RhH(CO)4* was sought by landing the free molecule, so a lower form may lie behind a barrier. A path may pass through such a form, and the values still count from the given one.", "the_layer_alone_in_rev-vdW-DF2": {"copies_by_their_bonds": {"H to 3 Rh": 10}}, "search": "The learned potential PET-MAD began 18 scans and 40 guesses with the bonds half made, tried tops in 64 further arrangements of the spectators, and refined the lowest. A further search put DFT's top on the clean face among the spectators. DFT tried only the lowest few paths, and a lower one may exist. Moves between sites, of the spectators too, are taken to be faster than the step.", "known_errors": ["Against 15 barriers of small molecules on Ru, Rh, Ir and NiAl, derived from measurements (three are those of functionals that match molecular beams, one of them RPBE), the mean absolute error was 0.41 eV (46% of the mean size) in rev-vdW-DF2, 0.50 (55%) in r²SCAN+rVV10, 0.35 (39%) in optB88-vdW and 0.16 (18%) in RPBE. On average rev-vdW-DF2 put the 7 from the gas 0.56 eV (77%) too low, the 5 splittings on the surface 0.29 eV (31%) too low and the 3 recombinations 0.28 eV (22%) too high. In rev-vdW-DF2, 29 differences between them of over 0.2 eV (0.87 on average) were 58% off, and 86% had the right sign. So rev-vdW-DF2 missed our pass mark (0.2 eV and 25%, with differences under 50% off and 85% right in sign). RPBE met it. Trends between faces are barely tested. No measured case had a halogen, a precursor or a large ligand, or was on Mo or a silicide.", "In all 26 whole reactions that were checked against tabulated enthalpies (of metal halides, carbonyls and RuO₄), all four methods put the way from the gaseous precursor to the film too far uphill, by a mean 1.6 to 1.9 eV a molecule (47% to 57% of the mean size). Their spread doesn't show this error, and how it's shared among the steps is unknown.", "That check is of clean faces. Among spectators only two values were checked, water's binding among O on Ru and CO's barrier to burning among O on Rh (with 0.44 of a layer, against the measured 0.5), and the mean absolute error was 0.18 eV (20% of the mean size) in rev-vdW-DF2, 0.33 (37%) in r²SCAN+rVV10, 0.18 (21%) in optB88-vdW and 0.27 (30%) in RPBE. These are too few for a pass.", "A lower arrangement may exist. A fragment that is no step's reactant has seldom had such a start.", "Of 161 random states and tops on covered faces, a search twice as long from another seed found one lower by over 0.1 eV for 29 (18%), by 1.12 eV at most, and only a higher one for 25. It found one for 1 of the 2 that had none.", "In 14 random cases with no spin in the narrower cells, VASP's r²SCAN+rVV10 gave the saddles' heights over their two ends within 0.008 eV of this program's on average (1.0% of their mean size), and 0.04 eV at worst."], "outcome": "The top is a saddle that was converged on DFT's forces, with a negative curvature along its mode. DFT relaxations from its two sides gave the structures before and after it. Those could stop at 0.05 eV/Å, so either may be a shelf and no true minimum.", "top_above_the_reactants_eV": {"covered": {"rev-vdW-DF2": 0.02, "r²SCAN+rVV10": 0.02, "optB88-vdW": 0.02, "RPBE": 0.01, "range": "0.01 eV, of values near zero (0.00 eV without RPBE)"}, "clean": {"rev-vdW-DF2": 0.04, "r²SCAN+rVV10": 0.05, "optB88-vdW": 0.03, "RPBE": 0.05}}, "top_above_the_free_molecule_eV": {"covered": {"rev-vdW-DF2": -3.4, "r²SCAN+rVV10": -3.96, "optB88-vdW": -3.35, "RPBE": -1.6, "range": "2.36 eV, 77% of their mean size (0.61 eV without RPBE)", "signs": "agree"}, "clean": {"rev-vdW-DF2": -3.7, "r²SCAN+rVV10": -4.35, "optB88-vdW": -3.6, "RPBE": -1.95}}, "rise_of_the_top_from_the_clean_face_eV": {"rev-vdW-DF2": 0.3, "r²SCAN+rVV10": 0.39, "optB88-vdW": 0.26, "RPBE": 0.36, "range": "0.13 eV, 40% of their mean size (0.13 eV without RPBE)", "signs": "agree"}, "entrance": "PET-MAD pressed the molecule through the layer onto the slab and lifted it off in several ways, and DFT relaxed only the highest point of the lowest one or two, with the height of its centre held and springs that keep its bonds from stretching far, which can raise it. A point whose layer then moved by over 0.8 Å is passed over, so the easiest way in may be lower. It lay 3.3 Å from the slab, and at -0.37 eV against the free molecule in rev-vdW-DF2. So no clear barrier over the gas was seen, but the potential may hide one further in.", "rates": {"about": "By transition-state theory, at kT/h over the highest in free energy of the top and the two sides, with no tunnelling, diffusion or count of equivalent paths. Where two fragments meet, a constant is per site, and is to be multiplied by both coverages. The adsorbate's atoms vibrate harmonically on a rigid slab, with imaginary modes and those under 50 cm⁻¹ raised to that, which understates the entropy of what is loosely bound. They leave out the layer's own vibrations and the entropy of its arrangements. The products apart have no energy here, so no rise to them is counted.", "°C": [200, 300, 400], "forward": {"rev-vdW-DF2_zero_point_change_to_the_top_eV": -0.04, "rev-vdW-DF2_prefactor_over_the_top_at_300_°C_per_s": "8.2e+12", "log10_rate_constant_per_s": {"rev-vdW-DF2": [13.0, 13.1, 13.1], "r²SCAN+rVV10": [13.0, 13.1, 13.1], "optB88-vdW": [13.0, 13.1, 13.1], "RPBE": [13.0, 13.1, 13.1], "range": [0.0, 0.0, 0.0], "range_without_RPBE": [0.0, 0.0, 0.0]}}, "from_the_gas": {"about": "Of an ideal gas that is trapped at every collision, and then either leaves or takes this step, on 15 sites a nm². It assumes a free way to where the path begins, which may be a ready hole in the layer, so the real chance may be orders of magnitude lower.", "collisions_per_site_and_s_at_10_Pa": [5500.0, 5000.0, 4600.0], "log10_chance_per_collision_if_the_way_in_is_free": {"rev-vdW-DF2": [0.0, 0.0, 0.0], "r²SCAN+rVV10": [0.0, 0.0, 0.0], "optB88-vdW": [0.0, 0.0, 0.0], "RPBE": [0.0, 0.0, 0.0], "range": [0.0, 0.0, 0.0], "range_without_RPBE": [0.0, 0.0, 0.0]}}}, "in_rev-vdW-DF2": {"apart": {"RhH(CO)4*": "Rh to 4 Rh; C to 1 Rh (×3); H to 1 Rh", "H*": "H to 3 Rh"}, "along_the_path": {"before": {"eV_against_the_top_on_the_structures_mesh": -0.02, "parting_Rh1–H10_Å": 1.91, "bonded": "Rh to 4 Rh; C to 1 Rh (×3); H to 1 Rh"}, "top": {"eV_against_the_top_on_the_structures_mesh": 0.0, "parting_Rh1–H10_Å": 2.14, "bonded": "Rh to 4 Rh; C to 1 Rh (×3); H to 1 Rh"}, "after": {"eV_against_the_top_on_the_structures_mesh": -0.22, "parting_Rh1–H10_Å": 2.9, "bonded": "Rh to 4 Rh; C to 1 Rh (×3); H to 3 Rh"}}, "at_the_top": {"bonds_to_the_slab_Å": {"Rh1–Rh(s)": [2.6, 2.7, 2.92, 3.04], "C2–Rh(s)": [2.0], "C4–Rh(s)": [2.02], "C8–Rh(s)": [1.96], "H10–Rh(s)": [1.67]}, "own_bonds_Å": {"Rh1–C2": 2.13, "C2–O3": 1.17, "Rh1–C4": 2.0, "C4–O5": 1.18, "Rh1–C6": 1.91, "C6–O7": 1.15, "Rh1–C8": 2.18, "C8–O9": 1.17}, "bader_charge_e": -0.37, "bader_charges_e": {"Rh1": 0.43, "C2": 0.86, "O3": -1.07, "C4": 0.86, "O5": -1.08, "C6": 1.02, "O7": -1.08, "C8": 0.87, "O9": -1.08}, "work_function_eV": {"the_layer_alone": 5.47, "with_it": 5.93}, "wavenumbers_cm-1": "432i 40 48 57 61 72 87 106 154 176 216 225 273 324 344 359 370 385 409 411 434 438 454 503 510 1533 1809 1824 1851 2048", "to_the_nearest_spectators_Å": ["C2–H(l) 2.36", "C8–H(l) 2.42", "H10–H(l) 2.62"], "structure_Å": "Rh1 0.00 0.00 2.15; C2 -1.78 -1.16 2.22; O3 -2.30 -1.69 3.13; C4 -0.98 1.73 2.00; O5 -1.39 2.55 2.75; C6 0.13 -0.12 4.05; O7 0.21 -0.17 5.19; C8 2.02 0.83 2.12; O9 2.80 0.93 2.99; H10 1.07 -1.66 1.32; Rh(s) -2.14 -1.02 0.26; Rh(s) 0.50 -1.12 -0.15; Rh(s) -0.94 1.36 0.01; Rh(s) 1.80 1.23 0.21; H(l) -3.64 -1.82 0.93; H(l) 1.79 2.93 0.95; H(l) 0.46 -4.19 0.96"}}, "notes": ["On the clean face, the Rh–H distance is already 2.10 Å in the minimum before the saddle, which is past what counts as a bond. "], "doubts": ["Some of these results are doubtful; see the notes after them."], "notes_on_the_results": {"doubts": ["In rev-vdW-DF2 2 of 5 starts of RhH(CO)4* didn't stay as they were. The lowest of those became RhH(CO)3* + CO*, 0.19 eV below the given state, which may be short-lived.", "On PET-MAD 24 of 56 starts of RhH(CO)4* broke up, so it may split where it reaches the slab, as most of those starts put it in a ready hole in the layer. Its state is only the lowest that stayed whole.", "RhH(CO)4* on the clean face is 0.26 eV higher in rev-vdW-DF2 in the lowest pose found with no bond past the usual limit.", "In rev-vdW-DF2 3 of 5 starts of RhH(CO)4* on the clean face didn't stay as they were. The lowest of those became RhH(CO)3* + CO*, 0.46 eV below the given state, which may be short-lived.", "On PET-MAD 87 of 112 starts of RhH(CO)4* on the clean face broke up, so it may split as it lands. Its state is only the lowest that stayed whole."]}, "run_times": ["a search for a fragment's layers with the learned potential PET-MAD (88 atoms): 686 s on 16 vCPUs (AMD EPYC).", "anneals by molecular dynamics, and relaxations with a learned potential, and not DFT (74 atoms): 103 s on one shared H100.", "relaxations with a learned potential, and not DFT (74 atoms): 1 s on one shared H100.", "rev-vdW-DF2 relaxation of a slab in our DFT code, 5 runs (74 atoms): 26 to 173 s each on 16 vCPUs (AMD EPYC, Intel Xeon).", "rev-vdW-DF2 single point on a slab in our DFT code, with a search for lower electronic states, 4 runs (74 to 84 atoms): 24 to 1,166 s each on 16 vCPUs (AMD EPYC, Intel Xeon).", "a search for a fragment's poses with the learned potential PET-MAD (74 atoms): 1,387 s on 16 vCPUs (AMD EPYC).", "a search for a step's saddles with the learned potential PET-MAD, 3 runs (74 to 84 atoms): 915 to 2,003 s each on 16 vCPUs (AMD EPYC, Intel Xeon).", "a search for a fragment's poses among spectators with the learned potential PET-MAD (84 atoms): 990 s on 16 vCPUs (Intel Xeon).", "rev-vdW-DF2 search for a saddle and its ends in our DFT code, with the learned potential PET-MAD choosing the steps (84 atoms): 2,424 s on 16 vCPUs (Intel Xeon).", "r²SCAN+rVV10 single point on a slab in our DFT code, with a search for lower electronic states, 2 runs (74 to 84 atoms): 174 to 272 s each on 16 vCPUs (AMD EPYC, Intel Xeon).", "optB88-vdW single point on a slab in our DFT code, with a search for lower electronic states, 2 runs (74 to 84 atoms): 91 to 103 s each on 16 vCPUs (Intel Xeon).", "RPBE single point on a slab in our DFT code, with a search for lower electronic states, 2 runs (74 to 84 atoms): 86 to 108 s each on 16 vCPUs (Intel Xeon).", "rev-vdW-DF2 force constants of an adsorbate by finite differences in our DFT code, 2 runs (84 atoms): 642 to 678 s each on 16 vCPUs (Intel Xeon)."]}